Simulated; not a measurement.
{"formula": "Co5GaS8", "space_group": "F-43m", "property": "infrared spectrum", "method": {"name": "r²SCAN+U (U = 2.3 eV on Co), from the harmonic vibrations at Γ and the Born charges, with those charges from Berry phases, and with the electronic permittivity in HSE06", "program": "dft", "known_error": "In our tests of r²SCAN on 200 measured infrared and Raman lines of 41 crystals, half of the frequencies were within 1.6% and nine in ten within 7%, soft ones worst, but no intensity was compared with a measurement; none of those tests was on a magnet or was in r²SCAN+U."}, "notes": ["By symmetry, the optical modes are 3A1 + 3E, seen in Raman spectra alone; 7T2, seen in both Raman and infrared spectra; and 3T1, seen in neither.", "Only a few kinds of bond are examined in naming a mode's motion, so it may also stretch others.", "The magnetic order has less symmetry than the atoms, and the modes are averaged over its domains, so any splitting that it causes is left out.", "The lines are at their harmonic, transverse frequencies. Stability away from Γ wasn't calculated. Intensities are areas, averaged over directions and for a mole of the formula as it's written. A relative one has the largest as 100, and is null where symmetry forbids the line. Only the main shares of the kinetic energy are given.", "The remaining notes are on the crystal's structure and ground state.", "r²SCAN's large moments can open a gap in a chalcogenide or pnictide of Fe, Co or Ni that is really a metal, as FeSe is, though a real gap may also be over twice as wide.", "r²SCAN can choose the wrong magnetic order, or give one to a crystal that really has none."], "caution": "The crystal's structure or ground state is in some doubt; see the notes after the results.", "structure": {"cell": {"a": 9.525}, "sites": [["Co", "4a", 0, 0, 0], ["Co", "16e", 0.6275, 0.6275, 0.6275], ["Ga", "4c", 0.25, 0.25, 0.25], ["S", "16e", 0.3887, 0.3887, 0.3887], ["S", "16e", 0.8626, 0.8626, 0.8626]], "relaxed_in": "r²SCAN", "starting_structure": "a calculated one from the Alexandria database"}, "values": {"infrared_active_lines": 7, "strongest_line_cm-1": 364, "its_intensity_km_per_mol": 773, "total_intensity_km_per_mol": 1562, "highest_polar_longitudinal_frequency_cm-1": 399, "lines": [{"frequency_cm-1": 139, "symmetry": "T2", "relative_intensity": 0, "raman_active": true, "kinetic_energy": "Co 54%, Ga 29%, S 17%"}, {"frequency_cm-1": 148, "symmetry": "T2", "relative_intensity": 17, "raman_active": true, "kinetic_energy": "Co 41%, Ga 35%, S 25%"}, {"frequency_cm-1": 167, "symmetry": "T1", "relative_intensity": null, "raman_active": false, "kinetic_energy": "Co 61%, S 39%"}, {"frequency_cm-1": 254, "symmetry": "E", "relative_intensity": null, "raman_active": true, "kinetic_energy": "Co 74%, S 26%"}, {"frequency_cm-1": 260, "symmetry": "T2", "relative_intensity": 3, "raman_active": true, "kinetic_energy": "Co 73%, S 23%"}, {"frequency_cm-1": 261, "symmetry": "T1", "relative_intensity": null, "raman_active": false, "kinetic_energy": "S 99%"}, {"frequency_cm-1": 285, "symmetry": "E", "relative_intensity": null, "raman_active": true, "kinetic_energy": "S 96%"}, {"frequency_cm-1": 323, "symmetry": "T2", "relative_intensity": 26, "raman_active": true, "kinetic_energy": "S 90%"}, {"frequency_cm-1": 325, "symmetry": "A1", "relative_intensity": null, "raman_active": true, "kinetic_energy": "Co 99%", "motion": "stretches Co–S"}, {"frequency_cm-1": 339, "symmetry": "E", "relative_intensity": null, "raman_active": true, "kinetic_energy": "S 78%, Co 22%", "motion": "stretches Co–S"}, {"frequency_cm-1": 356, "symmetry": "T1", "relative_intensity": null, "raman_active": false, "kinetic_energy": "S 62%, Co 38%", "motion": "stretches Co–S"}, {"frequency_cm-1": 364, "symmetry": "T2", "relative_intensity": 100, "raman_active": true, "kinetic_energy": "S 80%", "motion": "stretches Co–S"}, {"frequency_cm-1": 374, "symmetry": "T2", "relative_intensity": 32, "raman_active": true, "kinetic_energy": "S 57%, Co 42%", "motion": "stretches Co–S"}, {"frequency_cm-1": 384, "symmetry": "A1", "relative_intensity": null, "raman_active": true, "kinetic_energy": "S 100%", "motion": "stretches Co–S"}, {"frequency_cm-1": 398, "symmetry": "T2", "relative_intensity": 24, "raman_active": true, "kinetic_energy": "S 68%, Co 28%", "motion": "stretches Co–S"}, {"frequency_cm-1": 409, "symmetry": "A1", "relative_intensity": null, "raman_active": true, "kinetic_energy": "S 100%"}]}, "ground_state": {"method": "r²SCAN", "program": "dft", "energy_above_hull_meV_per_atom": 20, "magnetic_order": "antiferromagnetic"}, "notes_on_the_results": {"notes": ["In r²SCAN the gap is under 0.3 eV, so the crystal was relaxed again in r²SCAN+U, with a U of 2.3 eV on Co. These results are for that crystal, and the structure that is given is the one from which it began. The new cell is 1.9% larger, and its gap on the k-mesh is 0.49 eV. In our tests HSE06's electronic permittivity was 5% below the measured one in MnO, and 7 to 25% below PBEsol+U's in four oxides.", "The Born charges, as means over directions and each element's atoms, are 0.56 for Co, 2.80 for Ga and −0.70 for S. A line's dipole needn't follow from the mean Born charges, since their principal values run from −0.10 to 1.62 for Co and from −1.41 to 1.45 for S. A flat surface's strongest phonon polariton, at which the permittivity is −1, lies at 377 cm⁻¹.", "The remaining notes are on the crystal's structure and ground state.", "The Co ions lie on a symmetry axis and, by a rough count from the net moment, may have their d level partly filled. Uniform strains that split it led to no clearly lower state, but no run started from a Jahn–Teller distortion that alternates from ion to ion. So r²SCAN could have missed a gap that needs such a distortion, or an order of the orbitals or charges.", "In its magnetic order, a distortion strains the crystal by up to 0.6% and shifts atoms by up to 0.04 Å, which is averaged out in the structure that is given."]}, "run_times": {"this_property": ["r²SCAN+U single point, 2 runs (28 atoms, 25 k-points, spin-polarised): 28 to 31 s each on 4 vCPUs (AMD EPYC).", "r²SCAN+U single point, 2 runs (28 atoms, spin-polarised): 26 s (108 k-points) and 32 s (128 k-points) on 16 vCPUs (AMD EPYC).", "r²SCAN+U search for the lowest filling of the orbitals (28 atoms, 16 k-points, spin-polarised, light settings): 11 min on 4 vCPUs (AMD EPYC).", "r²SCAN+U relaxation (28 atoms, 49 k-points, spin-polarised, 6 steps): 36 s on 16 vCPUs (AMD EPYC).", "r²SCAN+U single point with band energies, 3 runs (28 atoms, 108 k-points, spin-polarised): from 32 s (bands at 9 k-points) to 48 s (bands at 29 k-points) on 16 vCPUs, summing to 2.1 min.", "r²SCAN+U finite-difference Γ-point phonons with their ground state (28 atoms, 108 k-points, spin-polarised): 31 min on 16 vCPUs (AMD EPYC).", "r²SCAN+U single point with Berry-phase polarisation, 23 runs (28 atoms, 6×6×6 k-mesh, spin-polarised): 38 s to 6.2 min each on 16 vCPUs, summing to 80 min.", "HSE06 single point (28 atoms, 25 k-points, spin-polarised): 9.1 min on 16 vCPUs (AMD EPYC).", "HSE06 DFPT permittivity and Born charges with their ground state (28 atoms, 25 k-points, further k-points of its own for the field's response, spin-polarised): 18 min on 32 vCPUs (AMD EPYC).", "Together these used 43 vCPU-hours."]}}